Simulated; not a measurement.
{"formula": "Si", "crystal": "Si", "space_group": "Fd-3m", "property": "how much a point defect lowers the lattice thermal conductivity", "of": {"defect": "Co on Si's site", "site": "8a (0.125, 0.125, 0.125)", "charge": -1, "unpaired_electrons": 2, "masses_amu": {"Co": 58.9, "Si": 28.1}, "1e20_per_cm3_as_percent_of_the_atoms": 0.2}, "method": {"programs": "VASP 6.6.1, with our own scripts for the relaxations and force constants", "steps": ["The defect's spin and starting structure were taken from a separate search of ours in VASP, among several structures. By that search's energies in r²SCAN, set against HSE06's band edges, this is its stable charge for Fermi levels from 0.76 to 1.14 eV above the valence-band top, in a gap of 1.14 eV.", "The aim was to relax it in r²SCAN in supercells of 64 and 216 sites, and in HSE06 and PBEsol in 64, in a uniform background charge, and to take its force constants from moving the nearby atoms by ±0.02 Å, for its scattering of phonons. The runs have a cutoff of 420 eV and one k-point, away from Γ, but for r²SCAN's relaxation in the small supercell, which has 4 symmetric ones."], "sites_in_the_supercells": {"small": 64, "large": 216}}, "no_result": "Its force constants in r²SCAN, in the small supercell, leave one distortion unstable, but relaxing along that gained under 1 meV. So either its well is too flat for these force constants to resolve, or the single k-point has softened it, and no harmonic scattering rates can be given.", "structure": {"host": {"cell_in_Å": {"r²SCAN": {"a": 5.44}, "HSE06": {"a": 5.432}, "PBEsol": {"a": 5.436}}, "sites_in_r²SCAN": [["Si", "8a", 0.125, 0.125, 0.125]], "origin_choice": 2, "starting_structure": "a measured one from the Crystallography Open Database"}}, "notes": ["VASP prints its BRMIX warning once in a charged cell's first, rough run, since that starts from neutral atoms' density. That one is harmless."], "run_times": ["r²SCAN relaxation in VASP, 3 runs (64 atoms): 293 to 1,554 s each on 32 vCPUs (Intel Xeon).", "r²SCAN relaxation in VASP, 2 runs (64 atoms): 139 to 252 s each on 16 vCPUs (AMD EPYC).", "r²SCAN force constants in VASP, 2 runs (64 atoms): 1,711 to 1,954 s each on 16 vCPUs (AMD EPYC, Intel Xeon).", "the change in the force constants, and the supercell's stability, 2 runs: 2 s each on 4 vCPUs (AMD EPYC)."]}